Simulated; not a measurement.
{"step": "Ir(MeCp)(chd)* → Ir(MeCp)* + chd*", "covered_by": "NH*, 14 in the cell, or 7.7 a nm²", "abbreviations": {"MeCp": "methylcyclopentadienyl, C6H7", "chd": "1,3-cyclohexadiene, C6H8"}, "face": "Ir(211)", "about": "Part of a network of reactions for the thermal atomic layer deposition of Ir on itself. The slab was cut from the crystal at rev-vdW-DF2's lattice (a = 3.859 Å), and is 8.5 Å thick, with its lowest 50% of atoms held. It has (111) terraces three atoms wide, between (100) steps. In rev-vdW-DF2's tests of this slab with Cl, CO and an adatom, a finer k-mesh than the energies' moved an energy of adsorption by up to 0.008 eV (0.4%), a wider cell (where the site was the same) by 0.009 eV (0.5%), and more held layers by 0.02 eV (1.2%), where the percentages are of those energies' mean size.", "method": "Plane-wave PAW DFT in our DFT code. rev-vdW-DF2 made the structures and vibrations, from starts that learned potentials proposed, and r²SCAN+rVV10, optB88-vdW and RPBE are single points on those structures. optB88-vdW is close kin to rev-vdW-DF2, so their agreement shows little. RPBE has no dispersion, so it binds large fragments too weakly, to the slab and to each other. A star marks what is adsorbed. Energies are electronic, with no zero-point energy unless they say so. PET-MAD ran with D3 dispersion. The slab is Ir120, with its lowest 60 atoms held, in a cell of 1.82 nm² by 27.5 Å, with a dipole correction. Its k-mesh is 2×2 shifted for structures and 2×2 shifted for energies, which are extrapolated from a Gaussian smearing of 0.2 eV. Each energy had a search for lower electronic states. rev-vdW-DF2's also tested for a magnet, and the other methods have spin only where it found one. In a bond or a structure the slab's atoms are marked (s) and the layer's (l), and z is from the slab's highest atom under the layer alone. Atoms count as bonded within 1.22 times the sum of their covalent radii plus 0.1 Å, and hollows of different stacking aren't told apart. Wavenumbers are with the slab held still, so by the reduced mass the stretch of a bond to one of its atoms is too low, by up to about half where that atom is much the lighter. The layer is held still too, so the stretch of a heavy atom's bond to one of its light atoms can be several times too low. The layer's copies are spectators, and whatever the equation names is added to them. Every structure has that same count, which stay whole on the slab but are arranged anew, and its energy is taken against the layer alone, as its own search arranged it, which needn't be the lowest way. What is added can squeeze the spectators into the rest of a small cell, which can cost more than on a wide face at this coverage. Only a metal atom that is added, bare or in a complex, may bond to spectators, and not if one of its ligands is their like. Any other bond to one counts as another species, and so as another step. Whether such a layer would form, or last at a process's temperature, isn't tested here. Each reactant and product is at its lowest found, in a cell of its own with the whole layer. But Ir(MeCp)(chd)* was sought by landing the free molecule, so a lower form may lie behind a barrier. A path may pass through such a form, and the values still count from the given one.", "the_layer_alone_in_rev-vdW-DF2": {"copies_by_their_bonds": {"N to 2 Ir": 7, "N to 3 Ir": 7}}, "search": "The learned potential PET-MAD began 64 scans, tried tops in 96 further arrangements of the spectators, and refined the lowest. Another search began from a low pose of Ir(MeCp)(chd)* that DFT had relaxed. DFT tried only the lowest few paths, and a lower one may exist. Moves between sites, of the spectators too, are taken to be faster than the step.", "known_errors": ["Against 15 barriers of small molecules on Ru, Rh, Ir and NiAl, derived from measurements (three are those of functionals that match molecular beams, one of them RPBE), the mean absolute error was 0.41 eV (46% of the mean size) in rev-vdW-DF2, 0.50 (55%) in r²SCAN+rVV10, 0.35 (39%) in optB88-vdW and 0.16 (18%) in RPBE. On average rev-vdW-DF2 put the 7 from the gas 0.56 eV (77%) too low, the 5 splittings on the surface 0.29 eV (31%) too low and the 3 recombinations 0.28 eV (22%) too high. In rev-vdW-DF2, 29 differences between them of over 0.2 eV (0.87 on average) were 58% off, and 86% had the right sign. So rev-vdW-DF2 missed our pass mark (0.2 eV and 25%, with differences under 50% off and 85% right in sign). RPBE met it. Trends between faces are barely tested. No measured case had a halogen, a precursor or a large ligand, or was on Mo or a silicide.", "In all 26 whole reactions that were checked against tabulated enthalpies (of metal halides, carbonyls and RuO₄), all four methods put the way from the gaseous precursor to the film too far uphill, by a mean 1.6 to 1.9 eV a molecule (47% to 57% of the mean size). Their spread doesn't show this error, and how it's shared among the steps is unknown.", "That check is of clean faces. Among spectators only two values were checked, water's binding among O on Ru and CO's barrier to burning among O on Rh (with 0.44 of a layer, against the measured 0.5), and the mean absolute error was 0.18 eV (20% of the mean size) in rev-vdW-DF2, 0.33 (37%) in r²SCAN+rVV10, 0.18 (21%) in optB88-vdW and 0.27 (30%) in RPBE. These are too few for a pass.", "A lower arrangement may exist. A fragment that is no step's reactant has seldom had such a start.", "Of 161 random states and tops on covered faces, a search twice as long from another seed found one lower by over 0.1 eV for 29 (18%), by 1.12 eV at most, and only a higher one for 25. It found one for 1 of the 2 that had none.", "In 14 random cases with no spin in the narrower cells, VASP's r²SCAN+rVV10 gave the saddles' heights over their two ends within 0.008 eV of this program's on average (1.0% of their mean size), and 0.04 eV at worst."], "outcome": "The top is a saddle that was converged on DFT's forces, with a negative curvature along its mode. DFT relaxations from its two sides gave the structures before and after it. Those could stop at 0.05 eV/Å, so either may be a shelf and no true minimum. It's the highest point of a path of several stages, not all of which DFT followed.", "top_above_the_reactants_eV": {"covered": {"rev-vdW-DF2": 2.0, "r²SCAN+rVV10": 2.16, "optB88-vdW": 1.87, "RPBE": 1.86, "range": "0.30 eV, 15% of their mean size (0.29 eV without RPBE)"}, "clean": {"rev-vdW-DF2": 0.53, "r²SCAN+rVV10": 0.49, "optB88-vdW": 0.53, "RPBE": 0.52}}, "top_above_the_free_molecule_eV": {"covered": {"rev-vdW-DF2": 0.2, "r²SCAN+rVV10": -0.18, "optB88-vdW": 0.06, "RPBE": 3.18, "range": "3.36 eV, 371% of their mean size (0.38 eV without RPBE)", "signs": "differ"}, "clean": {"rev-vdW-DF2": -4.37, "r²SCAN+rVV10": -5.09, "optB88-vdW": -4.24, "RPBE": -1.43}}, "entrance": {"about": "A rough estimate of what it costs to get through the layer. PET-MAD pressed the molecule through the layer onto the slab and lifted it off in several ways, and DFT relaxed only the highest point of the lowest one or two, with the height of its centre held and springs that keep its bonds from stretching far, which can raise it. A point whose layer then moved by over 0.8 Å is passed over, so the easiest way in may be lower. It lay 2.6 Å from the slab. That is no saddle, it includes any rearranging of the layer, and the factor has no entropy. In rev-vdW-DF2 it takes 3.4 eV/Å to hold it there, so it's on a steep slope, and the top lies elsewhere. The layer moved by up to 0.3 Å in that relaxation, so a point further in may lie higher.", "above_the_free_molecule_eV": {"r²SCAN+rVV10": 0.36, "RPBE": 3.07, "signs": "agree"}, "°C": [200, 300, 400], "log10_Boltzmann_factor": {"rev-vdW-DF2": [-9.1, -7.5, -6.4], "r²SCAN+rVV10": [-3.9, -3.2, -2.7], "optB88-vdW": [-9.2, -7.6, -6.5], "RPBE": [-32.7, -27.0, -23.0], "range": [28.8, 23.8, 20.3], "range_without_RPBE": [5.3, 4.4, 3.8]}}, "rates": {"about": "By transition-state theory, at kT/h over the highest in free energy of the top and the two sides, with no tunnelling, diffusion or count of equivalent paths. Where two fragments meet, a constant is per site, and is to be multiplied by both coverages. The adsorbate's atoms vibrate harmonically on a rigid slab, with imaginary modes and those under 50 cm⁻¹ raised to that, which understates the entropy of what is loosely bound. They leave out the layer's own vibrations and the entropy of its arrangements. The products apart have no energy here, so no rise to them is counted.", "°C": [200, 300, 400], "forward": {"rev-vdW-DF2_zero_point_change_to_the_top_eV": -0.11, "rev-vdW-DF2_prefactor_over_the_top_at_300_°C_per_s": "7.4e+13", "log10_rate_constant_per_s": {"rev-vdW-DF2": [-6.3, -2.7, -0.2], "r²SCAN+rVV10": [-8.0, -4.1, -1.4], "optB88-vdW": [-5.0, -1.6, 0.8], "RPBE": [-4.8, -1.5, 0.9], "range": [3.2, 2.6, 2.3], "range_without_RPBE": [3.0, 2.5, 2.2]}}, "from_the_gas": {"about": "Of an ideal gas that is trapped at every collision, and then either leaves or takes this step, on 15 sites a nm². It assumes a free way to where the path begins, which may be a ready hole in the layer, so the real chance may be orders of magnitude lower, as by the entrance's factor.", "collisions_per_site_and_s_at_10_Pa": [4300.0, 3900.0, 3600.0], "log10_chance_per_collision_if_the_way_in_is_free": {"rev-vdW-DF2": [-7.6, -7.2, -6.9], "r²SCAN+rVV10": [-3.5, -3.9, -4.1], "optB88-vdW": [-6.0, -5.9, -5.8], "RPBE": [-39.3, -33.4, -29.2], "range": [35.8, 29.5, 25.1], "range_without_RPBE": [4.1, 3.3, 2.8]}}}, "in_rev-vdW-DF2": {"apart": {"Ir(MeCp)(chd)*": "Ir to 3 Ir; C to 1 Ir (×4)"}, "along_the_path": {"before": {"eV_against_the_top_on_the_structures_mesh": -0.88, "parting_Ir1–C19_Å": 2.16, "bonded": "Ir to 3 Ir; C to 1 Ir (×3)"}, "top": {"eV_against_the_top_on_the_structures_mesh": 0.0, "parting_Ir1–C19_Å": 3.09, "bonded": "Ir to 3 Ir; C to 1 Ir (×3)"}, "after": {"eV_against_the_top_on_the_structures_mesh": -0.02, "parting_Ir1–C19_Å": 3.72, "bonded": "Ir to 3 Ir; C to 1 Ir (×3)"}}, "at_the_top": {"bonds_to_the_slab_Å": {"Ir1–Ir(s)": [2.53, 2.66, 2.68], "C6–Ir(s)": [2.23], "C11–Ir(s)": [2.17], "C13–Ir(s)": [2.14]}, "own_bonds_Å": {"C2–C6": 1.51, "Ir1–C7": 2.06, "C6–C7": 1.51, "Ir1–C9": 2.18, "C7–C9": 1.44, "C9–C11": 1.5, "C6–C13": 1.5, "C11–C13": 1.45, "C15–C17": 1.45, "C17–C19": 1.36, "C19–C21": 1.5, "C21–C24": 1.52, "C24–H25": 1.17, "C15–C27": 1.36, "C24–C27": 1.49}, "bader_charge_e": -0.21, "bader_charges_e": {"Ir1": 0.12, "C2": 0.02, "C6": -0.07, "C7": -0.09, "C9": -0.09, "C11": -0.1, "C13": -0.1, "C15": -0.06, "C17": -0.03, "C19": -0.05, "C21": 0.06, "C24": 0.02, "C27": -0.04}, "work_function_eV": {"the_layer_alone": 3.64, "with_it": 3.56}, "wavenumbers_cm-1": "54i 35 61 71 77 95 106 113 128 151 165 214 243 268 315 321 330 338 376 480 485 518 554 598 601 647 654 729 730 745 760 775 801 858 865 866 907 929 935 939 942 966 971 997 1002 1013 1041 1044 1086 1129 1135 1159 1174 1201 1209 1254 1276 1309 1318 1334 1336 1354 1365 1405 1420 1424 1436 1518 1605 2207 2850 2868 2955 2966 2998 3000 3025 3030 3043 3056 3064 3075 3089 3091", "to_the_nearest_spectators_Å": ["H3–H(l) 2.17", "C15–H(l) 2.21", "H16–N(l) 2.33"], "structure_Å": "Ir1 0.00 0.00 1.49; C2 3.98 0.88 2.16; H3 3.56 1.88 2.31; H4 4.43 0.56 3.12; H5 4.77 0.94 1.40; C6 2.90 -0.10 1.77; C7 1.68 -0.13 2.67; H8 1.65 0.56 3.52; C9 1.13 -1.46 2.66; H10 0.53 -1.88 3.47; C11 2.14 -2.35 2.01; H12 2.25 -3.37 2.39; C13 3.27 -1.54 1.60; H14 4.32 -1.85 1.66; C15 -2.84 2.19 3.17; H16 -3.53 2.97 2.87; C17 -1.46 2.53 3.45; H18 -1.09 3.52 3.17; C19 -0.64 1.63 4.04; H20 0.37 1.91 4.33; C21 -1.22 0.32 4.53; H22 -0.43 -0.42 4.71; H23 -1.73 0.49 5.50; C24 -2.24 -0.17 3.51; H25 -1.70 -0.46 2.52; H26 -2.71 -1.12 3.83; C27 -3.23 0.89 3.19; H28 -4.23 0.61 2.86; Ir(s) -0.62 1.12 -0.84; Ir(s) -0.10 -1.42 -0.78; Ir(s) 1.88 0.28 -0.18; Ir(s) 2.39 -2.39 -0.15; H(l) 4.10 3.53 1.00; H(l) -2.42 2.07 1.00; N(l) -5.24 2.98 1.28"}}, "notes": ["Ir(MeCp)(chd)* is bound differently on the clean face (Ir to 5 Ir; C to 1 Ir (×7)), so the two faces' values are of unlike states.", "On the clean face, the Ir–C distance is already 2.60 Å in the minimum before the saddle, which is past what counts as a bond. ", "In RPBE the reactant lies above the free molecule at this structure, so barriers and rates from that state mean little there."], "doubts": ["Some of these results are doubtful; see the notes after them."], "notes_on_the_results": {"doubts": ["Ir(MeCp)(chd)* has a ring that lies on the surface, and holds its Ir by only one carbon, so it's well on the way to splitting.", "Ir(MeCp)(chd)* on the clean face has a ring that lies on the slab, and holds its Ir by only one carbon, so it's well on the way to splitting.", "In rev-vdW-DF2 1 of 4 starts of Ir(MeCp)(chd)* on the clean face didn't stay as they were. The lowest of those became Ir(chd)* + (MeCp)*, 0.50 eV above the given state, which may be short-lived."]}, "run_times": ["a search for a fragment's layers with the learned potential PET-MAD (200 atoms): 4,865 s on 16 vCPUs (AMD EPYC).", "anneals by molecular dynamics, and relaxations with a learned potential, and not DFT (148 atoms): 34 s on one shared H100.", "relaxations with a learned potential, and not DFT (148 atoms): 1 s on one shared H100.", "rev-vdW-DF2 relaxation of a slab in our DFT code, 4 runs (148 atoms): 391 to 1,111 s each on 16 vCPUs (AMD EPYC, Intel Xeon).", "rev-vdW-DF2 single point on a slab in our DFT code, with a search for lower electronic states, 4 runs (148 to 176 atoms): 205 to 919 s each on 16 vCPUs (AMD EPYC, Intel Xeon).", "a search for a fragment's poses with the learned potential PET-MAD (148 atoms): 3,500 s on 16 vCPUs (Intel Xeon).", "a search for a step's saddles with the learned potential PET-MAD, 3 runs (148 to 176 atoms): 7,730 to 14,709 s each on 16 vCPUs (AMD EPYC, Intel Xeon).", "a search for a fragment's poses among spectators with the learned potential PET-MAD (176 atoms): 2,451 s on 16 vCPUs (AMD EPYC).", "rev-vdW-DF2 search for a saddle and its ends in our DFT code, with the learned potential PET-MAD choosing the steps, 2 runs (176 atoms): 3,001 to 17,192 s each on 16 vCPUs (AMD EPYC, Intel Xeon).", "r²SCAN+rVV10 single point on a slab in our DFT code, with a search for lower electronic states, 2 runs (148 to 176 atoms): 312 to 727 s each on 16 vCPUs (AMD EPYC, Intel Xeon).", "optB88-vdW single point on a slab in our DFT code, with a search for lower electronic states, 2 runs (148 to 176 atoms): 103 to 376 s each on 16 vCPUs (AMD EPYC, Intel Xeon).", "RPBE single point on a slab in our DFT code, with a search for lower electronic states, 2 runs (148 to 176 atoms): 74 to 306 s each on 16 vCPUs (AMD EPYC, Intel Xeon).", "rev-vdW-DF2 relaxation of a held top in our DFT code, with the learned potential PET-MAD choosing the steps (176 atoms): 314 s on 16 vCPUs (AMD EPYC).", "rev-vdW-DF2 force constants of an adsorbate by finite differences in our DFT code, 5 runs (176 atoms): 2,078 to 6,274 s each on 16 vCPUs (Intel Xeon)."]}